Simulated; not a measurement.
{"formula": "Sb2Te3", "space_group": "R-3m", "property": "sound speeds, the Debye temperature, and rough estimates of the thermal conductivity", "method": {"name": "Christoffel's equation for sound, starting from the crystal as relaxed in PBEsol", "program": "dft", "run_in": "PBEsol", "by_quantity": ["Debye temperature, longitudinal speed of sound, transverse speed of sound: PBEsol, from the elastic constants"], "in_general": "The elastic constants, from strained cells in the ground state's own method, give the speeds and the Debye temperature. Cahill's model gives the conductivity of a glass, and Slack's formula a rough one for the crystal, with no scattering calculated and the anharmonicity guessed from Poisson's ratio. In our test on 51 measured crystals, with r²SCAN's elastic constants, Slack's was typically off by a factor of 2.6, either way. The ground state's own program gives the stresses. Our own scripts fit the elastic constants to them, and apply the published formulas.", "caveats": ["PBEsol has no long-range dispersion forces, so any speed that rests on contacts between neutral layers, chains or molecules is unsure."]}, "notes": ["PBEsol has no long-range dispersion forces, so any speed that rests on contacts between neutral layers, chains or molecules is unsure."], "structure": {"cell": {"a": 4.269, "c": 29.93}, "sites": [["Sb", "6c", 0, 0, 0.3987], ["Te", "3a", 0, 0, 0], ["Te", "6c", 0, 0, 0.211]], "relaxed_in": "PBEsol", "starting_structure": "a measured one from the Crystallography Open Database"}, "values": {"longitudinal_sound_speed_of_a_polycrystal_in_km/s": 3.26, "shear_sound_speed_of_a_polycrystal_in_km/s": 1.92, "Debye_mean_of_the_sound_speeds_in_km/s": 2.05, "highest_sound_speed_in_any_direction_in_km/s": 3.96, "lowest_sound_speed_in_any_direction_in_km/s": 1.49, "acoustic_impedance_of_a_polycrystal_in_MRayl": 21.5, "Debye_temperature_from_the_elastic_constants_in_K": 193, "least_lattice_thermal_conductivity_at_300_K_by_Cahill's_model_in_W/(m_K)": 0.39, "lattice_thermal_conductivity_at_300_K_by_Slack's_formula_in_W/(m_K)": 5.3}, "notes_on_the_results": {"notes": ["Sound, from the elastic constants by the DFT code's PBEsol: in a polycrystal 3.26 km/s lengthwise and 1.92 in shear, from a bulk modulus of 37.4 GPa, a shear modulus of 24.5 GPa and a density of 6.60 g/cm³. Its acoustic impedance is 21.5 MRayl.", "The three waves' speeds in km/s are 3.49, 2.70 and 1.52 along a; 2.63, 2.23 and 2.23 along c. Over all directions they range from 1.49 to 3.96.", "Debye temperature: 193 K, from a mean speed of 2.05 km/s, which is over the single crystal's directions and weights the slowest waves most.", "Cahill's model gives 0.39 W/(m K) at 300 K for the conductivity that its lattice would have as a glass, which is roughly the least that it could have.", "Slack's formula gives 5.3 W/(m K) at 300 K, for 5 atoms in the primitive cell and a Grüneisen parameter of 1.41, which is only guessed from Poisson's ratio, 0.23. No scattering of phonons was calculated."]}, "run_times": {"this_calculation": ["PBEsol relaxation in a fixed cell for the elastic constants, 5 runs (5 atoms, 16×16×16 k-mesh): from 20 s (3 steps) to 4.2 min (4 steps) on 16 vCPUs (Intel Xeon), summing to 11 min.", "PBEsol single point for the elastic constants (5 atoms, 16×16×16 k-mesh): 12 s on 16 vCPUs (Intel Xeon).", "Together these used 2.9 vCPU-hours."]}}